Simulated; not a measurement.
{"title": "The residual resistivity of TaC (rock salt) with vacancies on sites of Ta, 5.8 for each 100 of all its sites, which is 12% of its Ta sites", "composition, at.%": {"Ta": 46.9, "C": 53.1}, "the perfect crystal": "TaC (rock salt), Fm-3m (225)", "series": ["The residual resistivity of TaC (rock salt) with vacancies on sites of Ta", "The residual resistivity of TaC (rock salt) with defects, about 6 for each 100 of all the crystal's sites", "The residual resistivity of carbides with vacancies on sites of the other element, about 6 for each 100 of all the crystal's sites"], "method": "The Kubo–Greenwood formula, summed by our own script on the levels and velocities of plane-wave PAW DFT in VASP 6.6.1, in r²SCAN, PBEsol and LDA, all on structures that PBEsol relaxed at 520 eV on 2×2×2 k-points. Each method has one self-consistent run on each cell, on 8 other inequivalent k-points, at 400 eV, with a Gaussian smearing of 0.1 eV and the PBE PAW datasets C and Ta. The runs have no spin, and no moments were tried. A periodic cell conducts perfectly by itself, so each one's conductivity, as a mean over directions, was summed with an added scattering rate η of 0.1 to 0.5 eV (a Lorentzian's half width), and fitted to 1/(ρ + aη) + cη. The result is the cells' mean ρ, and the extrapolation is our own. The atoms are at rest, so it leaves out phonons, as well as grain boundaries, surfaces, spin–orbit coupling and localisation beyond the cell.", "structures found by": "Three supercells of different shapes each had 104 Ta and 104 C sites. In each, 12 random Ta atoms were taken out. Each cell was shaken and relaxed on the learned potential PET-MAD, and PBEsol then relaxed its atoms and its cell. The disorder is frozen in, and wasn't annealed. We didn't calculate whether the crystal would hold so much, or would hold it in this form, so a real film may instead have other defects, clusters or a second phase.", "our tests": "We compared about 680 of our results with about 3 defects for each 100 sites, in PBEsol, with the dilute limit by another method and program, which they needn't match exactly. In hosts with ample carriers, about 530 defects with no spin gave a median of 0.99 times that limit, with four fifths between 0.78 and 1.22 times, and all between 0.3 and 2.5. Another 70 weak scatterers, whose limit is under 5 µΩ·cm, gave 0.8 to 2.3 times, and 34 that were run with spin 0.2 to 1.9. In semimetals and other hosts with few carriers, 46 gave 0.1 to 3.3 times. That leaves out the cases that we call unresolved and ten whose guests lay in another place, and no larger amount was compared. The functionals share these errors, so their spread is no bound on them.", "lab check": "This method narrowly passed its lab check on crystals. r²SCAN (or PBEsol, for three with moments) was off by a factor of 1.32 on average, where our limit for passing is 1.35, against the measured residual resistivities of 21 crystals with 2 to 26% of vacancies or solutes. It gave 0.6 to 1.3 times the measured value, but 3.5 times for one nitride whose perfect crystal is unstable. It put in the right order all ten pairs that differ only in amount, and whose measured values differ by over 20%. None had interstitials or exchanged atoms, and none was of NiAl, TiN, Ru, Mo, Rh or Ir.", "results": {"r²SCAN": {"the residual resistivity, in µΩ·cm": 74.3, "the same from each cell alone, µΩ·cm": [67.4, 90.5, 65.1], "the same from η of 0.2 to 0.6 eV, µΩ·cm": 77.9, "the same for the perfect crystal, which should give zero, µΩ·cm": 0.1, "states at the Fermi level, per eV and atom": 0.25, "the perfect crystal's states there": 0.31}, "PBEsol": {"the residual resistivity, in µΩ·cm": 74.3, "the same from each cell alone, µΩ·cm": [68.5, 89.1, 65.4], "the same from η of 0.2 to 0.6 eV, µΩ·cm": 77.9, "the same for the perfect crystal, which should give zero, µΩ·cm": 0.1, "states at the Fermi level, per eV and atom": 0.27, "the perfect crystal's states there": 0.32}, "LDA": {"the residual resistivity, in µΩ·cm": 75.2, "the same from each cell alone, µΩ·cm": [69.7, 89.5, 66.4], "the same from η of 0.2 to 0.6 eV, µΩ·cm": 78.7, "the same for the perfect crystal, which should give zero, µΩ·cm": 0.1, "states at the Fermi level, per eV and atom": 0.27, "the perfect crystal's states there": 0.32}}, "the methods' range, as % of their mean": 1, "the resistivity over the number of defects for each 100 of all the sites, µΩ·cm": {"r²SCAN": 13, "PBEsol": 13, "LDA": 13}, "each element's rough share of the states at the Fermi level within the atoms' spheres, in r²SCAN, %": {"Ta": 77, "C": 23}, "the relaxed cells, in PBEsol": {"density, g/cm³": 13.2, "the perfect crystal's density, g/cm³": 14.6, "swelling over the perfect crystal with as many sites, % by volume (unsure by 0.5 points or more)": -1.1, "the largest principal strain of any cell against the perfect crystal, at equal volumes, % (unsure by up to 2 points)": 0.2, "rms move of the atoms from their sites, Å": 0.09, "shortest and typical distance from an atom of the first element to the nearest of the second, Å": {"Ta–Ta": [2.98, 3.05], "Ta–C": [2.03, 2.15], "C–C": [1.31, 3.07]}}, "the first cell": {"vectors, Å": [[6.638, -8.831, 6.652], [-11.064, -6.623, 0.0], [4.421, -6.616, -11.073]], "atoms, Å": [["C", -2.23, -17.67, -4.43], ["C", -2.22, -8.81, -8.84], ["C", 6.6, -15.45, -2.2], ["C", 8.85, -13.24, -2.19], ["C", -0.01, -17.66, -2.22], ["C", 2.21, -11.03, -6.66], ["C", 4.42, -8.83, -6.66], ["C", -4.43, -13.23, -6.65], ["C", 0.0, -15.46, -4.41], ["C", 2.2, -13.22, -4.42], ["C", 4.42, -11.02, -4.43], ["C", -4.42, -15.45, -4.43], ["C", 2.19, -15.43, -2.2], ["C", 4.42, -13.24, -2.2], ["C", 6.63, -11.04, -2.19], ["C", -2.21, -15.48, -2.2], ["C", -4.44, -8.82, -6.72], ["C", 4.42, -15.45, 0.02], ["C", 6.63, -13.25, 0.03], ["C", -2.22, -17.66, 0.01], ["C", -2.22, -11.02, -6.67], ["C", 0.0, -8.82, -6.69], ["C", 2.21, -6.62, -6.62], ["C", -6.63, -11.03, -6.64], ["C", -2.23, -13.22, -4.45], ["C", -0.02, -11.03, -4.43], ["C", 2.26, -8.82, -4.44], ["C", 4.43, -6.6, -4.43], ["C", -4.43, -11.03, -4.44], ["C", 0.0, -13.21, -2.2], ["C", 2.19, -11.03, -2.22], ["C", 4.42, -8.82, -2.22], ["C", -4.42, -13.22, -2.21], ["C", 0.01, -15.44, 0.02], ["C", 2.21, -13.23, -0.02], ["C", 4.42, -11.03, 0.02], ["C", -4.4, -15.45, 0.01], ["C", -4.42, -6.69, -4.41], ["C", 4.46, -13.23, 2.24], ["C", 6.64, -11.02, 2.23], ["C", -2.19, -15.46, 2.23], ["C", -2.2, -8.8, -4.5], ["C", 0.01, -6.6, -4.42], ["C", 2.22, -4.41, -4.43], ["C", -6.71, -8.84, -4.52], ["C", -2.23, -10.82, -2.34], ["C", 0.04, -8.82, -2.12], ["C", 2.19, -6.63, -2.2], ["C", -6.64, -11.05, -2.21], ["C", -2.21, -13.3, 0.09], ["C", -0.01, -11.03, 0.0], ["C", 2.22, -8.84, -0.04], ["C", 4.43, -6.62, 0.0], ["C", -4.43, -11.05, 0.0], ["C", -0.02, -13.24, 2.23], ["C", 2.2, -10.97, 2.22], ["C", 4.52, -8.82, 2.12], ["C", -4.42, -13.25, 2.22], ["C", -6.59, -6.63, -2.23], ["C", 2.22, -13.24, 4.46], ["C", 4.41, -11.04, 4.43], ["C", -4.36, -15.45, 4.44], ["C", -4.33, -8.86, -2.11], ["C", -2.21, -6.62, -2.21], ["C", -0.01, -4.42, -2.22], ["C", -8.9, -8.83, -2.21], ["C", -2.2, -8.75, 0.12], ["C", -0.01, -6.63, 0.01], ["C", 2.2, -4.43, -0.02], ["C", -6.63, -8.87, 0.03], ["C", -2.22, -11.05, 2.28], ["C", -0.06, -8.84, 2.24], ["C", 2.21, -6.69, 2.22], ["C", -6.61, -11.06, 2.23], ["C", -2.19, -13.26, 4.44], ["C", 0.01, -11.03, 4.42], ["C", 2.12, -8.84, 4.51], ["C", 4.42, -6.63, 4.42], ["C", -0.01, -17.68, -6.64], ["C", -6.62, -4.46, -0.02], ["C", 6.65, -17.65, -4.43], ["C", 8.85, -15.46, -4.4], ["C", -0.01, -19.87, -4.43], ["C", -4.41, -6.64, 0.0], ["C", -2.22, -4.41, 0.0], ["C", 0.0, -2.21, 0.0], ["C", -8.83, -6.63, -0.01], ["C", -4.44, -8.85, 2.23], ["C", -2.22, -6.63, 2.23], ["C", -0.04, -4.43, 2.21], ["C", -4.44, -15.41, -8.86], ["C", 2.2, -15.45, -6.63], ["C", 4.42, -13.24, -6.64], ["C", 6.63, -11.04, -6.61], ["C", -2.23, -15.44, -6.63], ["C", 2.15, -17.66, -4.42], ["C", 4.4, -15.41, -4.4], ["C", 6.63, -13.25, -4.42], ["C", -2.21, -13.25, -8.88], ["C", -0.01, -11.03, -8.86], ["C", 2.22, -8.86, -8.86], ["C", 4.47, -6.62, -8.85], ["C", -4.43, -11.02, -8.87], ["C", -0.01, -13.23, -6.63], ["Ta", 6.66, -13.32, -6.71], ["Ta", 2.29, -19.84, -4.44], ["Ta", 6.68, -15.48, -4.41], ["Ta", 8.82, -13.36, -4.43], ["Ta", -0.04, -13.26, -8.85], ["Ta", 2.16, -11.06, -8.87], ["Ta", 4.42, -8.81, -8.87], ["Ta", -2.29, -17.64, -6.68], ["Ta", -0.04, -15.47, -6.6], ["Ta", 2.18, -13.26, -6.62], ["Ta", 4.48, -11.03, -6.69], ["Ta", -0.09, -17.66, -4.43], ["Ta", 2.25, -15.48, -4.42], ["Ta", 4.45, -13.2, -4.45], ["Ta", 6.67, -11.04, -4.37], ["Ta", -0.06, -19.92, -2.22], ["Ta", 2.26, -17.66, -2.29], ["Ta", 4.38, -15.48, -2.25], ["Ta", 6.65, -13.32, -2.17], ["Ta", -4.37, -13.19, -8.89], ["Ta", -2.19, -10.97, -8.93], ["Ta", -0.02, -8.77, -8.93], ["Ta", -4.42, -15.47, -6.7], ["Ta", -2.22, -13.22, -6.68], ["Ta", -0.02, -10.96, -6.63], ["Ta", 2.17, -8.78, -6.67], ["Ta", 4.4, -6.62, -6.67], ["Ta", -2.24, -15.39, -4.4], ["Ta", -0.08, -13.25, -4.38], ["Ta", 2.12, -10.99, -4.46], ["Ta", 4.48, -8.84, -4.44], ["Ta", -2.24, -17.68, -2.21], ["Ta", -0.03, -15.39, -2.21], ["Ta", 2.22, -13.2, -2.24], ["Ta", 4.45, -11.02, -2.2], ["Ta", 0.05, -17.65, 0.01], ["Ta", 2.2, -15.45, 0.11], ["Ta", 4.36, -13.26, 0.09], ["Ta", 6.64, -11.03, 0.01], ["Ta", -4.43, -10.98, -6.61], ["Ta", -2.21, -8.81, -6.56], ["Ta", 0.02, -6.66, -6.62], ["Ta", 2.23, -4.47, -6.64], ["Ta", -4.38, -13.25, -4.37], ["Ta", -2.22, -10.95, -4.43], ["Ta", 2.17, -6.66, -4.39], ["Ta", -4.37, -15.39, -2.19], ["Ta", -0.14, -10.98, -2.2], ["Ta", 2.14, -8.86, -2.28], ["Ta", 4.39, -6.64, -2.2], ["Ta", -2.18, -15.42, -0.01], ["Ta", -0.02, -13.2, 0.01], ["Ta", 2.23, -11.02, 0.08], ["Ta", 4.37, -8.8, 0.02], ["Ta", -2.16, -17.63, 2.27], ["Ta", 0.1, -15.47, 2.26], ["Ta", 4.33, -10.95, 2.26], ["Ta", -6.58, -10.95, -4.37], ["Ta", -2.24, -6.74, -4.4], ["Ta", 0.0, -4.38, -4.41], ["Ta", -4.35, -10.95, -2.21], ["Ta", -0.03, -6.72, -2.24], ["Ta", 2.24, -4.37, -2.26], ["Ta", -4.32, -13.2, -0.04], ["Ta", -0.06, -8.87, 0.05], ["Ta", 2.19, -6.65, 0.07], ["Ta", -4.45, -15.44, 2.27], ["Ta", -2.2, -13.21, 2.23], ["Ta", 0.04, -11.03, 2.16], ["Ta", 4.36, -6.65, 2.23], ["Ta", -2.1, -15.49, 4.45], ["Ta", 0.09, -13.17, 4.42], ["Ta", 2.21, -10.97, 4.4], ["Ta", -4.41, -6.75, -2.26], ["Ta", -2.29, -4.42, -2.27], ["Ta", -0.1, -2.15, -2.21], ["Ta", -6.71, -11.04, 0.0], ["Ta", -4.39, -8.91, -0.02], ["Ta", -2.23, -6.65, -0.04], ["Ta", 0.03, -4.41, 0.02], ["Ta", -4.36, -11.07, 2.19], ["Ta", -2.26, -8.88, 2.21], ["Ta", 0.09, -6.66, 2.23], ["Ta", -4.49, -13.29, 4.45], ["Ta", -2.15, -11.05, 4.51], ["Ta", 0.01, -8.88, 4.43], ["Ta", -8.83, -8.87, 0.0], ["Ta", -6.59, -6.74, -0.05], ["Ta", -4.45, -4.33, 0.0], ["Ta", -2.19, -2.13, 0.01], ["Ta", 10.98, -15.45, -4.42], ["Ta", -6.66, -8.91, 2.24]]}, "notes_on_the_results": {"doubts": ["Up to 2 of a cell's light atoms ended within 1.6 Å of another, and so are bonded to each other."]}, "run_times": ["relaxations with the learned potential PET-MAD, and not DFT, 4 runs (196 to 208 atoms): 21 to 121 s each on 4 vCPUs (AMD EPYC, Intel Xeon).", "PBEsol relaxation, in VASP, 4 runs (196 to 208 atoms): 468 to 2,020 s each on 32 vCPUs (AMD EPYC, Intel Xeon).", "r²SCAN single point with optical matrix elements, in VASP, 6 runs (196 to 208 atoms): 1,004 to 1,626 s each on 32 vCPUs (AMD EPYC, Intel Xeon).", "PBEsol single point with optical matrix elements, in VASP, 6 runs (196 to 208 atoms): 798 to 1,105 s each on 32 vCPUs (AMD EPYC).", "LDA single point with optical matrix elements, in VASP, 6 runs (196 to 208 atoms): 655 to 1,181 s each on 32 vCPUs (AMD EPYC)."]}